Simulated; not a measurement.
{"formula": "CrTiTaO6", "space_group": "P4_2nm", "property": "magnetic ground state among collinear orders", "method": {"name": "r²SCAN+U (U = 1 eV on Cr and 1.4 eV on Ti)", "program": "dft", "known_error": "On oxides and halides with a U in our tests, it told rightly whether a magnet has a net moment or is an antiferromagnet in 158 of 184, missed measured ordered moments by 0.3 μB on average, and gave an order to 10 of 11 that really have none. Its competing phases and elements may have used one too. Put on one zero, their energies agreed within 0.13 meV per atom in nine of ten, but about one magnetic run in fifty ended in another state."}, "notes": ["The moments are spins alone, and a site's is that within a sphere whose radius is about 0.4 of its atom's shortest bond.", "The values with spin–orbit coupling rest on a further run, with no atom moved and the spins started along c. All the others leave it out.", "In our tests on oxides, the gap in r²SCAN with a U missed measured ones by 0.5 eV on average, and was about as often too wide as too narrow."], "caution": "Some of these results are doubtful; see the notes after them.", "values": {"magnetic_order": "antiferromagnetic", "kind_of_order_is_decided_in_this_method": true, "net_moment_μB_per_formula_unit": 0.0, "site_moments_μB": {"Cr": [2.42, -2.42]}, "with_spin_orbit": {"sizes_of_spin_moments_μB": {"Cr": 2.42}}, "without_it_on_the_same_k_points": {"sizes_of_spin_moments_μB": {"Cr": 2.42}}, "list_of_orders": [{"order": "the ground state's order (spins opposed in half of the Cr–Cr pairs at 4.63 Å and half at 5.57 Å)", "energy_meV_per_magnetic_atom": -3.5}, {"order": "spins opposed in none of the Cr–Cr pairs at 4.63 Å and all at 5.57 Å", "energy_meV_per_magnetic_atom": -2.2}, {"order": "spins opposed in none of the Cr–Cr pairs at 4.63 Å and half at 5.57 Å", "energy_meV_per_magnetic_atom": -1.1}, {"order": "spins opposed in all of the Cr–Cr pairs at 4.63 Å and half at 5.57 Å", "energy_meV_per_magnetic_atom": -0.2}, {"order": "parallel spins", "energy_meV_per_magnetic_atom": 0}]}, "structure": {"cell": {"a": 4.631, "c": 9.005}, "sites": [["Cr", "2a", 0, 0, 0], ["Ti", "2a", 0, 0, 0.3313], ["Ta", "2a", 0, 0, 0.667], ["O", "4c", 0.1951, 0.1951, 0.4992], ["O", "4c", 0.1949, 0.1949, 0.1687], ["O", "4c", 0.1985, 0.1985, 0.8316]], "relaxed_in": "r²SCAN+U (U = 1 eV on Cr and 1.4 eV on Ti)", "starting_structure": "a calculated one from the Materials Project"}, "ground_state": {"method": "r²SCAN+U", "program": "dft", "energy_above_hull_meV_per_atom": 0}, "notes_on_the_results": {"notes": ["By their coarse meshes of k-points, the list's energies can be several meV off.", "Spins are opposed in half of the Cr–Cr pairs at 4.63 Å and in half at 5.57 Å. The spins form (100) layers 2.3 Å apart, two up and two down.", "This is the lowest state found from eight collinear starts. The list's distances and energies, per Cr, are from rougher runs with fewer k-points, on the structure relaxed from parallel spins. With the full k-points, and relaxed only where that promised a gain, this state lies 3.4 meV per Cr below parallel spins. Relaxing this order promised next to no gain, so its structure is the one to which the parallel start relaxed. The list leaves out the state without moments, which lies at +3049."]}}